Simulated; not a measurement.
{"formula": "Eu5SiO4Cl6", "space_group": "C2/c", "property": "band gap and magnetic moments under pressure", "method": {"name": "r²SCAN, from cells of slightly less and more volume with the shape and atoms relaxed, at 0 K", "program": "dft", "known_error": "In our tests of r²SCAN on nine mostly stiff crystals without moments, the gap's dE/d ln V was on average 1.0 eV from the measured one and its dE/dP 7 meV per GPa, though a soft crystal's error per GPa can be many times that, and those tests say nothing of a magnet's slopes."}, "notes": ["The remaining notes are on the crystal's structure and ground state.", "r²SCAN can make the volume of a compound of divalent Eu 5% too small.", "r²SCAN puts europium's filled 4f states too high, so the real gap may be much wider than r²SCAN's.", "r²SCAN can choose the wrong magnetic order, or give one to a crystal that really has none."], "structure": {"cell": {"a": 8.918, "b": 13.93, "c": 11.102, "beta": 103.41}, "sites": [["Eu", "4e", 0, 0.7004, 0.25], ["Eu", "8f", 0.054, 0.1293, 0.4812], ["Eu", "8f", 0.1519, 0.4212, 0.1316], ["Si", "4e", 0, 0.9223, 0.25], ["O", "8f", 0.0818, 0.0187, 0.8744], ["O", "8f", 0.1291, 0.1484, 0.7126], ["Cl", "4c", 0.25, 0.25, 0], ["Cl", "4e", 0, 0.2546, 0.25], ["Cl", "8f", 0.1307, 0.3507, 0.5477], ["Cl", "8f", 0.176, 0.4694, 0.8601]], "relaxed_in": "r²SCAN", "starting_structure": "a measured one from the Crystallography Open Database"}, "values": {"gap_slope_with_pressure_meV_per_GPa": 62.0, "gap_slope_with_log_volume_eV": -2.65, "least_direct_gap_slope_with_log_volume_eV": -2.65, "log_moment_slope_with_log_volume": 0.0, "hydrostatic_bulk_modulus_GPa": 42.7}, "ground_state": {"method": "r²SCAN", "program": "dft", "energy_above_hull_meV_per_atom": 0, "band_gap_eV": 1.16, "magnetic_order": "ferromagnetic"}, "notes_on_the_results": {"notes": ["With 2% less and more volume (steps of 0.02 in ln V), and the shape and atoms relaxed, in the same magnetic order, the pressure changes by +0.90 and −0.80 GPa, which is a bulk modulus of 42.7 GPa. Each 1% of volume changes a by 0.53%, b by 0.28% and c by 0.19%, and the angles too.", "The r²SCAN gap changes by +52 meV when squeezed and by −54 meV when stretched, so dE/d ln V is −2.65 eV and dE/dP is 62.0 meV per GPa.", "The gap stays direct, so the least direct gap has nearly the same slope.", "The integral of the spin density's size, which is 2.22 μB per atom, changes by −0.01% when squeezed and by +0.01% when stretched, so d ln m/d ln V is 0.00. The net moment doesn't change."]}, "run_times": {"this_property": ["r²SCAN relaxation in a fixed cell, 7 runs (32 atoms, 63 k-points, spin-polarised): from 70 s (1 step) to 4.0 min (5 steps) on 16 vCPUs (Intel Xeon), summing to 18 min.", "r²SCAN single point with band energies, 3 runs (32 atoms, 63 k-points, bands at 30 k-points, spin-polarised): 76 s to 1.9 min each on 16 vCPUs (Intel Xeon), summing to 4.6 min.", "Together these used 6.1 vCPU-hours."]}}